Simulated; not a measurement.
{"step": "WOF4* + B* → WOF3* + BF*", "face": "W(110)", "about": "Part of a network of reactions for the thermal atomic layer deposition of W on itself. The slab was cut from the crystal at rev-vdW-DF2's lattice (a = 3.172 Å), and is 6.7 Å thick, with its lowest 50% of atoms held. In rev-vdW-DF2's tests of this slab with Cl, CO and an adatom, a finer k-mesh than the energies' moved an energy of adsorption by up to 0.04 eV (2.1%), a wider cell (where the site was the same) by 0.010 eV (0.5%), and more held layers by 0.02 eV (0.8%), where the percentages are of those energies' mean size.", "method": "Plane-wave PAW DFT in our DFT code. rev-vdW-DF2 made the structures and vibrations, from starts that learned potentials proposed, and r²SCAN+rVV10, optB88-vdW and RPBE are single points on those structures. optB88-vdW is close kin to rev-vdW-DF2, so their agreement shows little, and RPBE has no dispersion, so it binds large fragments too weakly. A star marks what is adsorbed. Each fragment is alone in its cell on a clean face, where a film that grows is crowded and rough. Energies are electronic, with no zero-point energy unless they say so. The slab is W64, with its lowest 32 atoms held, in a cell of 1.14 nm² by 25 Å, with a dipole correction. Its k-mesh is 3×3 for structures and 3×3 for energies, which are extrapolated from a Gaussian smearing of 0.2 eV. Each energy had a search for lower electronic states. rev-vdW-DF2's also tested for a magnet, and the other methods have spin only where it found one. Wavenumbers are with the slab held still, so by the reduced mass the stretch of a bond to one of its atoms is too low, by up to about half where that atom is much the lighter. Reactants and products are each at their lowest found, and apart, from runs that aren't among those timed here. For a metal complex that any cycle doses, a whole silane, H2, O2, O3 and N2O, that is only among the forms in which it lands from the gas. Atoms count as bonded within 1.22 times the sum of their covalent radii plus 0.1 Å, and hollows of different stacking aren't told apart.", "search": "The learned potential PET-MAD began 18 scans and 40 guesses with the bonds half made, and refined the lowest, which it also tried at 24 other places. Another learned potential climbed from 32 copies of the lowest tops. DFT tried 4 of the lowest paths, and a lower one may exist. Moves between sites and conformers are taken to be faster than the step. One calculator jumped between all these structures, which is the likely cause of any warning on its trajectory's energy.", "known_errors": ["Against 15 barriers of small molecules on Ru, Rh, Ir and NiAl, derived from measurements (three are those of functionals that match molecular beams, one of them RPBE), the mean absolute error was 0.41 eV (46% of the mean size) in rev-vdW-DF2, 0.50 (55%) in r²SCAN+rVV10, 0.35 (39%) in optB88-vdW and 0.16 (18%) in RPBE. On average rev-vdW-DF2 put the 7 from the gas 0.56 eV (77%) too low, the 5 splittings on the surface 0.29 eV (31%) too low and the 3 recombinations 0.28 eV (22%) too high. In rev-vdW-DF2, 29 differences between them of over 0.2 eV (0.87 on average) were 58% off, and 86% had the right sign. So rev-vdW-DF2 missed our pass mark (0.2 eV and 25%, with differences under 50% off and 85% right in sign). RPBE met it. Trends between faces are barely tested. No measured case had a halogen, a precursor or a large ligand, or was on Mo or a silicide.", "In all 26 whole reactions that were checked against tabulated enthalpies (of metal halides, carbonyls and RuO₄), all four methods put the way from the gaseous precursor to the film too far uphill, by a mean 1.6 to 1.9 eV a molecule (47% to 57% of the mean size). Their spread doesn't show this error, and how it's shared among the steps is unknown.", "A random 162 steps were searched again on PET-MAD alone, about three times as hard and from another seed. In rev-vdW-DF2 its top was over 0.1 eV lower (about 14% of a typical barrier) in 24, and that much higher in 11. Only 10 of the lower ones were converged saddles that lead to the products, and those were at most 0.5 eV lower.", "As a test of the program alone, VASP made r²SCAN+rVV10 single points on the same structures for 1099 steps of smaller fragments without spin. Its barriers differed from our DFT code's by a mean 0.004 eV (0.6% of their mean size), and by at most 0.03."], "outcome": "The top is a saddle that was converged on DFT's forces, with a negative curvature along its mode. DFT relaxations from its two sides gave the structures before and after it. Those could stop at 0.05 eV/Å, so either may be a shelf and no true minimum.", "top_above_the_reactants_eV": {"rev-vdW-DF2": 0.73, "r²SCAN+rVV10": 0.87, "optB88-vdW": 0.76, "RPBE": 0.8, "range": "0.14 eV, 18% of their mean size (0.14 eV without RPBE)"}, "reaction_energy_eV": {"rev-vdW-DF2": -1.19, "r²SCAN+rVV10": -1.08, "optB88-vdW": -1.19, "RPBE": -1.38, "range": "0.30 eV, 25% of their mean size (0.11 eV without RPBE)", "signs": "agree"}, "rates": {"about": "By transition-state theory, at kT/h over the highest in free energy of the top and the two sides, with no tunnelling, diffusion or count of equivalent paths. Where two fragments meet, a constant is per site, and is to be multiplied by both coverages. The adsorbate's atoms vibrate harmonically on a rigid slab, with imaginary modes and those under 50 cm⁻¹ raised to that, which understates the entropy of what is loosely bound.", "°C": [200, 300, 400], "forward": {"rev-vdW-DF2_zero_point_change_to_the_top_eV": -0.04, "rev-vdW-DF2_prefactor_over_the_top_at_300_°C_per_s": "1.4e+13", "log10_rate_constant_per_s": {"rev-vdW-DF2": [5.7, 7.0, 8.0], "r²SCAN+rVV10": [4.2, 5.8, 7.0], "optB88-vdW": [5.5, 6.8, 7.8], "RPBE": [5.0, 6.5, 7.5], "range": [1.5, 1.2, 1.0], "range_without_RPBE": [1.5, 1.2, 1.0]}}, "backward": {"rev-vdW-DF2_zero_point_change_to_the_top_eV": -0.05, "rev-vdW-DF2_prefactor_over_the_top_at_300_°C_per_s": "4.4e+12", "log10_rate_constant_per_s": {"rev-vdW-DF2": [-7.4, -3.9, -1.4], "r²SCAN+rVV10": [-7.7, -4.1, -1.6], "optB88-vdW": [-7.6, -4.0, -1.5], "RPBE": [-10.1, -6.1, -3.3], "range": [2.7, 2.2, 1.9], "range_without_RPBE": [0.3, 0.2, 0.2]}}}, "in_rev-vdW-DF2": {"apart": {"WOF4*": "W to 4 W; F to 1 W (×3); O to 1 W", "B*": "B to 4 W", "WOF3*": "W to 4 W; F to 1 W (×2); O to 1 W", "BF*": "B to 4 W"}, "along_the_path": {"before": {"eV_against_the_top_on_the_structures_mesh": -0.43, "parting_W1–F3_Å": 1.87, "forming_F3–B7_Å": 3.06, "bonded": "W to 4 W; F to 1 W; O to 3 W; B to 4 W"}, "top": {"eV_against_the_top_on_the_structures_mesh": 0.0, "parting_W1–F3_Å": 2.0, "forming_F3–B7_Å": 1.96, "bonded": "W to 4 W; F to 1 W; O to 3 W; B to 4 W"}, "after": {"eV_against_the_top_on_the_structures_mesh": -1.4, "parting_W1–F3_Å": 3.54, "forming_F3–B7_Å": 1.33, "bonded": "W to 4 W; F to 1 W (×2); O to 3 W; B to 4 W"}}, "at_the_top": {"bonds_to_the_slab_Å": {"W1–W(s)": [2.63, 2.91, 2.93, 3.22], "F2–W(s)": [2.05], "O6–W(s)": [2.06, 2.13, 2.23], "B7–W(s)": [2.1, 2.22, 2.53, 2.6]}, "own_bonds_Å": {"W1–F2": 2.19, "W1–F3": 2.0, "W1–F4": 1.91, "W1–F5": 1.9, "W1–O6": 2.23}, "bader_charge_e": -2.16, "bader_charges_e": {"W1": 1.95, "F2": -0.69, "F3": -0.66, "F4": -0.64, "F5": -0.6, "O6": -1.14, "B7": -0.4}, "work_function_eV": {"clean": 5.02, "with_it": 5.64}, "d_band_centre_of_the_bonded_atoms_when_clean_eV": 0.0, "largest_move_of_a_slab_atom_Å": 0.18, "wavenumbers_cm-1": "269i 55 61 99 108 138 158 175 213 234 255 296 312 351 395 434 496 507 580 590 603", "structure_Å": "W1 0.00 0.00 2.17; F2 -1.77 1.29 2.18; F3 0.67 1.65 3.06; F4 1.66 -0.73 2.76; F5 -1.28 -0.84 3.29; O6 -0.05 -2.07 1.34; B7 1.33 2.39 1.37; W(s) -2.21 1.25 0.18; W(s) -1.38 -1.30 -0.03; W(s) 0.52 1.18 -0.13; W(s) 1.51 -1.38 0.07; W(s) -0.32 -3.89 0.09; W(s) 3.27 1.26 0.06; W(s) 2.41 3.83 0.07; W(s) -0.31 3.81 0.06"}}, "run_times": ["a search for a fragment's poses with the learned potential PET-MAD (70 atoms): 637 s on 16 vCPUs (AMD EPYC).", "a search for a step's saddles with the learned potential PET-MAD (71 atoms): 1,403 s on 16 vCPUs (AMD EPYC).", "rev-vdW-DF2 search for a saddle and its ends in our DFT code, with the learned potential PET-MAD choosing the steps, 2 runs (71 atoms): 1,585 to 2,471 s each on 16 vCPUs (AMD EPYC).", "rev-vdW-DF2 relaxation of a slab in our DFT code (64 atoms): 78 s on 16 vCPUs (Intel Xeon).", "rev-vdW-DF2 single point on a slab in our DFT code, with a search for lower electronic states, 3 runs (64 to 71 atoms): 122 to 322 s each on 16 vCPUs (AMD EPYC, Intel Xeon).", "r²SCAN+rVV10 single point on a slab in our DFT code, with a search for lower electronic states, 2 runs (64 to 71 atoms): 151 to 320 s each on 16 vCPUs (AMD EPYC, Intel Xeon).", "optB88-vdW single point on a slab in our DFT code, with a search for lower electronic states, 2 runs (64 to 71 atoms): 45 to 265 s each on 16 vCPUs (AMD EPYC, Intel Xeon).", "RPBE single point on a slab in our DFT code, with a search for lower electronic states, 2 runs (64 to 71 atoms): 29 to 44 s each on 16 vCPUs (AMD EPYC).", "searches for saddles and their ends with a learned potential, and not DFT (71 atoms): 25 s on one shared H100.", "rev-vdW-DF2 force constants of an adsorbate by finite differences in our DFT code, 2 runs (71 atoms): 781 to 891 s each on 16 vCPUs (Intel Xeon)."]}